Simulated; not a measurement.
{"formula": "Bi2S3", "space_group": "Pnma", "property": "a structure, formation energy and energy above competing phases from up to four learned potentials", "method": {"name": "a look by learned potentials, starting from the crystal as relaxed in r²SCAN+rVV10", "program": "UPET 0.3.1; MACE 0.3.16; ASE 3.30", "run_in": "the learned potential PET-MAD", "as_run": ["Learned potentials relaxed the crystal again, with its symmetry kept, so the structure and all values here come from their relaxations and not from DFT's. They give no moments and no gap. This is PET-MAD's structure."], "in_general": "Up to four learned potentials, and not DFT, relax the crystal, its elements and its likeliest competing phases: PET-MAD 1.6 and PET-OMATPES, which learned r²SCAN, and PET-OMat and MACE-MPA-0, which learned PBE. The first that suits it gives the values. None has dispersion or tells magnetic orders apart. For nine in ten dense, nonmagnetic crystals, volume was within 1% of r²SCAN's, and energy above competing phases within 25 meV per atom. ASE relaxes each structure, and our own scripts compare their energies. A gas is taken as a solid, with a fixed correction to r²SCAN's gas in the potentials that learned that functional.", "caveats": ["This crystal's bonds form no network in three dimensions. If its parts are held together only weakly, the volume can be far off, since the energy then changes little with the gaps between them and no potential has dispersion."]}, "notes": ["potential | learned from | space group | volume (Å³ per atom) | formation energy (eV per atom) | height above the lowest mixture (meV per atom) | height above the formula's lowest other listed structure (meV per atom)", "This crystal's bonds form no network in three dimensions. If its parts are held together only weakly, the volume can be far off, since the energy then changes little with the gaps between them and no potential has dispersion.", "Fixed settings of the potentials' relaxations of a crystal and its competing phases, unless a run says otherwise: BFGS moves the atoms and the cell together, in steps of up to 0.15 Å, until the forces are under 0.003 eV/Å or ten energies in a row lie within 0.04 meV per atom. It stops after 300 steps, or fewer in a cell of over 20 atoms, and has then settled only if its energy moved by under 2 meV per atom in the last fifth of those steps."], "values": {"volume_in_a_learned_potential_at_its_own_relaxed_structure_in_Å³_per_atom": 26.09, "formation_energy_in_a_learned_potential_at_its_own_relaxed_structures_in_eV_per_atom": -0.429, "energy_above_competing_phases_in_a_learned_potential_at_its_own_relaxed_structures_in_meV_per_atom": -67}, "structure": {"cell": {"a": 11.361, "b": 3.987, "c": 11.076}, "sites": [["Bi", "4c", 0.0132, 0.25, 0.1742], ["Bi", "4c", 0.3393, 0.25, 0.9672], ["S", "4c", 0.0491, 0.25, 0.6286], ["S", "4c", 0.2141, 0.25, 0.3067], ["S", "4c", 0.3784, 0.25, 0.5573]], "relaxed_in": "r²SCAN+rVV10", "starting_structure": "a measured one from the Crystallography Open Database"}, "notes_on_the_results": {"notes": ["Learned potentials relaxed the crystal again, with its symmetry kept, so the structure and all values here come from their relaxations and not from DFT's. They give no moments and no gap. This is PET-MAD's structure.", "Relaxed Bi₂S₃: space group Pnma, 20 atoms in the primitive cell, 26.09 Å³ per atom, 6.55 g/cm³", "{\"group\": \"Pnma\", \"cell\": {\"a\": 11.632, \"b\": 4.021, \"c\": 11.156}, \"sites\": [[\"Bi\", \"4c\", 0.0161, 0.25, 0.1733], [\"Bi\", \"4c\", 0.3434, 0.25, 0.9677], [\"S\", \"4c\", 0.0472, 0.25, 0.6281], [\"S\", \"4c\", 0.2093, 0.25, 0.3095], [\"S\", \"4c\", 0.3796, 0.25, 0.5578]]}", "Neighbours: Bi1 has 6 S at 2.68 to 3.08 Å [1 more S at 3.57 Å]. Bi2 has 5 S (1 at 2.60, 2 at 2.74 and 2 at 2.98 Å) [2 more S at 3.43 Å]. S1 has 5 Bi (1 at 2.60, 2 at 2.98 and 2 at 3.08 Å). S2 has 3 Bi (1 at 2.71 and 2 at 2.74 Å). S3 has 3 Bi (2 at 2.68 and 1 at 3.03 Å, the nearest two 97° apart).", "The strongest bonds, judged by their lengths, form layers, and the shortest contact between those is S–S at 3.41 Å.", "PET-MAD | r²SCAN | Pnma | 26.09 | −0.429 | −67 | −26", "PET-OMATPES | r²SCAN | Pnma | 25.78 | −0.423 | −72 | −19", "PET-OMat | PBE | Pnma | 26.37 | −0.329 | −57 | 1", "MACE-MPA-0 | PBE | Pnma | 26.42 | −0.354 | −42 | −2", "Each potential's energies are on its own scale. It relaxed the elements too, and the listed phases that were likeliest to compete: 5 compounds of other formulas and one other structure of this formula. In PET-MAD the energy above these competing phases is −67 meV per atom, which is the height above the mixture.", "In PET-MAD, the lowest mixture is 80% Bi₅S₇ (from Alexandria, space group C2/m) and 20% BiS₂ (structure by analogy, space group Cmc2_1, relaxed from P2_1), by atoms. In PET-OMATPES and PET-OMat, it is 80% Bi₅S₇ (from Alexandria, space group C2/m) and 20% BiS₂ (from the Materials Project, space group C2/m), by atoms. In MACE-MPA-0, it is 96% Bi₅S₇ (from Alexandria, space group C2/m) and 4% elemental S (space group Fddd), by atoms. In each potential, the formula's lowest other listed structure is Bi₂S₃ (structure by analogy, space group R-3m).", "Relaxing the crystal took 20 steps in PET-MAD, 15 steps in PET-OMATPES (from PET-MAD's result), 24 steps in PET-OMat and 24 steps in MACE-MPA-0."]}, "run_times": {"this_calculation": ["The learned potentials MACE-MPA-0, PET-MAD, PET-OMat and PET-OMATPES, relaxation in each, 11 runs: from 21 s (2 atoms) to 1.9 min (32 atoms) on 4 vCPUs, summing to 7.9 min."]}}